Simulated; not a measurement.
{"formula": "Sr7Mn4O12", "space_group": "P2_1/c", "property": "orbital make-up of the electronic states", "method": {"name": "r²SCAN+U (U = 1.7 eV on Mn), with Löwdin's projections of the states", "program": "our DFT code", "known_error": "In our tests on eleven compounds of Cr to Ni, VASP's U, which acts on other orbitals than our DFT code's, gave the d states 1 to 9 points more of the valence edge, in one made the lowest empty state another band's, and moved the d states' centre up by up to 0.4 eV and the anion's p down by up to 0.6 in the five where those were compared, while another choice of orbitals often changes a share by 10 to 60% of itself."}, "notes": ["Our DFT code projects the states on free atoms' orbitals, made orthogonal by Löwdin's method, and our own script averages over energy, so counts and shares are approximate.", "A shell's centre is the mean energy of the middle 80% of its filled states, over all its element's atoms, and its marks are the means around their 10% and 90% points. Its count includes its share of the bonds, so a formally empty shell has one too.", "What a shell has below the lowest energy that is counted, as in the 2s bands of N, O and F, is left out, so its count can be short.", "Energies are from the valence-band top, and states are counted down to −12 eV. A shell may have gaps between its marks, so its centre is a mean and needn't be a level. Weight in a distant band can pull a mark far out, and the centre too.", "The U lowers the filled states of the shell that it acts on and raises the empty ones, so these figures depend on its size.", "The shares of the highest filled and the lowest empty state are means over any states that are degenerate with them. Those within 0.3 eV can differ, since a flatter band nearby can outweigh that state.", "The rest of the states lies in shells that aren't named, such as most elements' outer s, or in no orbital, as between the atoms. Most metals' empty p shells aren't projected on, so their neighbours' counts and shares take in part of that weight.", "The empty d shell of Sr is projected on for the shares, and not for the counts.", "The d shell of Sr is wide enough to take in part of the neighbours' states, so its weight in the filled states can be too high.", "The remaining notes are on the crystal's structure and ground state.", "In our tests on oxides, the gap in r²SCAN with a U missed measured ones by 0.5 eV on average, and was about as often too wide as too narrow.", "r²SCAN+U can choose the wrong magnetic order, or give one to a crystal that really has none."], "caution": "The crystal's structure or ground state is in some doubt; see the notes after the results.", "values": {"filled_shells": {"Mn 3d": {"electrons_per_atom": 5.1, "centre_eV": -3.59, "lower_mark_eV": -5.1, "upper_mark_eV": -1.1}, "O 2p": {"electrons_per_atom": 5.2, "centre_eV": -2.73, "lower_mark_eV": -4.6, "upper_mark_eV": -1.2}}, "shares_within_0.3_eV_of_the_valence_band_top_percent": {"O 2p": 46, "Mn 3d": 30, "Sr 4d": 11, "the rest": 14}, "shares_within_0.3_eV_of_the_conduction_band_bottom_percent": {"Mn 3d": 45, "O 2p": 30, "Sr 4d": 11, "the rest": 13}, "shares_of_the_highest_filled_state_percent": {"O 2p": 48, "Mn 3d": 29, "Sr 4d": 9, "the rest": 13}, "shares_of_the_lowest_empty_state_percent": {"Mn 3d": 35, "Sr 4d": 23, "O 2p": 19, "the rest": 23}}, "structure": {"cell": {"a": 6.957, "b": 9.649, "c": 10.038, "beta": 93.45}, "sites": [["Sr", "2a", 0, 0, 0], ["Sr", "4e", 0.1646, 0.1498, 0.2894], ["Sr", "4e", 0.3529, 0.0105, 0.6713], ["Sr", "4e", 0.5008, 0.6824, 0.4686], ["Mn", "4e", 0.07, 0.6581, 0.9344], ["Mn", "4e", 0.2631, 0.6753, 0.727], ["O", "4e", 0.0038, 0.6023, 0.738], ["O", "4e", 0.1723, 0.2293, 0.5299], ["O", "4e", 0.1792, 0.6664, 0.3295], ["O", "4e", 0.3245, 0.5772, 0.9272], ["O", "4e", 0.3362, 0.5223, 0.6239], ["O", "4e", 0.4925, 0.2429, 0.2875]], "relaxed_in": "r²SCAN+U (U = 1.7 eV on Mn)", "starting_structure": "a measured one from the Crystallography Open Database"}, "ground_state": {"method": "r²SCAN+U", "program": "our DFT code", "energy_above_hull_meV_per_atom": 31, "magnetic_order": "antiferromagnetic"}, "notes_on_the_results": {"notes": ["The remaining notes are on the crystal's structure and ground state.", "The electrons with a U may settle in several states, and this is the lowest that a search found in this cell."]}, "run_times": {"this_property": ["Our DFT code, r²SCAN+U single point with density of states, 2 runs (46 atoms, 36 k-points, 288-point k-mesh for the density of states, spin-polarised): 15 to 17 min each on 16 vCPUs (AMD EPYC).", "Of these, the runs added for the analysis of the shells (methods run: r²SCAN+U) used 4.0 vCPU-hours.", "Of these, the runs added for the analysis of the band edges (methods run: r²SCAN+U) used 4.6 vCPU-hours.", "A calculation may also rest on runs that weren't added for it."]}}